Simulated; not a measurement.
{"formula": "TaRh2", "space_group": "Pnma", "property": "electric field gradients and quadrupole couplings", "method": {"name": "r²SCAN", "program": "dft", "known_error": "In our tests on 74 crystals, 83 quadrupole couplings of various elements lay typically 10% from the measured ones, and within 25% four times in five, though small ones can be far off."}, "notes": ["The gradients are for atoms at rest. Vzz is the tensor's principal value of largest size. A coupling is the size of eQVzz/h, for the isotope's tabulated quadrupole moment Q (Stone, IAEA, INDC(NDS)-0833, 2021). A site's number counts its element's sites in the structure's order.", "Spin–orbit coupling is left out, which can move the gradients at and beside Ta. In our tests it moved some heavy elements' by next to nothing, and Bi's in Bi₂Se₃ by over half."], "caution": "Some of these results are doubtful; see the notes after them.", "structure": {"cell": {"a": 5.376, "b": 4.199, "c": 8.035}, "sites": [["Ta", "4c", 0.1759, 0.25, 0.1078], ["Rh", "4c", 0.0593, 0.25, 0.7825], ["Rh", "4c", 0.1594, 0.25, 0.4346]], "relaxed_in": "r²SCAN", "starting_structure": "a calculated one from the Materials Project"}, "values": {"sites": {"Ta": {"Vzz_1e21_V_per_m2": 10.6, "asymmetry": 0.11, "Vzz_axis": "towards a neighbouring Rh", "isotope": "181Ta", "quadrupole_coupling_size_MHz": 810, "highest_NQR_line_MHz": 173}, "Rh1": {"Vzz_1e21_V_per_m2": -4.55, "asymmetry": 0.62}, "Rh2": {"Vzz_1e21_V_per_m2": 5.22, "asymmetry": 0.37}}}, "ground_state": {"method": "r²SCAN", "program": "dft", "energy_above_hull_meV_per_atom": 12, "magnetic_order": "none"}, "notes_on_the_results": {"notes": ["By Löwdin's projections, Ta's d orbitals hold 3.79 electrons, and dxy + dx²−y² − (dxz + dyz)/2 − dz² is +0.06, with z along the axis of Vzz. These counts move charge from anions to cations, so they compare only between sites with like neighbours, and to about 0.03 electron. A positive imbalance makes Vzz more positive, but uneven p orbitals, which aren't counted, often outweigh it.", "At Rh1 and Rh2, a coarser mesh of k-points may change the gradient by up to a quarter, or by 0.04 × 10²¹ V/m² where it is small.", "The remaining notes are on the crystal's structure and ground state.", "The crystal lies 12 meV per atom above another structure of this formula, one from our own calculations in space group I4_1/amd."]}, "run_times": {"this_property": ["r²SCAN single point with electric field gradients, 2 runs (12 atoms): 13 s (500 k-points) and 17 s (1,056 k-points) on 16 vCPUs (AMD EPYC).", "r²SCAN single point (12 atoms, 500 k-points): 22 s on 16 vCPUs (AMD EPYC).", "Together these used 14 vCPU-minutes."]}}